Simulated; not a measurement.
{"formula": "C14H14Mn2NO8P", "space_group": "P-1", "property": "orbital make-up of the electronic states", "method": {"name": "r²SCAN+rVV10, with Löwdin's projections of the states", "program": "our DFT code", "known_error": "In our tests on 61 crystals, our DFT code and VASP agreed within 0.05 eV on a centre and 1 point on a share nine times in ten, but another choice of orbitals often changes a share by 10 to 60% of itself, and typically moves a centre by 0.1 eV, or by 0.3 for an early metal's d and 0.7 for a metal's p."}, "notes": ["Our DFT code projects the states on free atoms' orbitals, made orthogonal by Löwdin's method, and our own script averages over energy, so counts and shares are approximate.", "A shell's centre is the mean energy of the middle 80% of its filled states, over all its element's atoms, and its marks are the means around their 10% and 90% points. Its count includes its share of the bonds, so a formally empty shell has one too.", "Energies are from the valence-band top, and states are counted down to −12 eV. A shell may have gaps between its marks, so its centre is a mean and needn't be a level. Weight in a distant band can pull a mark far out, and the centre too.", "The shares of the highest filled and the lowest empty state are means over any states that are degenerate with them. Those within 0.3 eV can differ, since a flatter band nearby can outweigh that state.", "The rest of the states lies in shells that aren't named, such as most elements' outer s, or in no orbital, as between the atoms. Most metals' empty p shells aren't projected on, so their neighbours' counts and shares take in part of that weight.", "The remaining notes are on the crystal's structure and ground state.", "In a crystal of molecules, the gap in r²SCAN+rVV10 was typically 35 to 45% narrower than by G₀W₀ in our tests."], "caution": "Some of these results are doubtful; see the notes after them.", "values": {"filled_shells": {"N 2p": {"electrons_per_atom": 3.7, "centre_eV": -5.48, "lower_mark_eV": -10.9, "upper_mark_eV": -1.1}, "H 1s": {"electrons_per_atom": 0.7, "centre_eV": -4.71, "lower_mark_eV": -8.9, "upper_mark_eV": -2.9}, "Mn 3d": {"electrons_per_atom": 6.1, "centre_eV": -1.76, "lower_mark_eV": -6.0, "upper_mark_eV": -0.2}, "C 2p": {"electrons_per_atom": 2.6, "centre_eV": -5.25, "lower_mark_eV": -7.7, "upper_mark_eV": -2.5}, "P 3p": {"electrons_per_atom": 2.8, "centre_eV": -3.25, "lower_mark_eV": -7.6, "upper_mark_eV": -1.3}, "O 2p": {"electrons_per_atom": 4.4, "centre_eV": -6.16, "lower_mark_eV": -8.7, "upper_mark_eV": -3.3}}, "shares_within_0.3_eV_of_the_valence_band_top_percent": {"Mn 3d": 52, "C 2p": 18, "O 2p": 17, "P 3p": 3, "N 2p": 1, "the rest": 9}, "shares_within_0.3_eV_of_the_conduction_band_bottom_percent": {"P 3p": 40, "Mn 3d": 17, "N 2p": 15, "C 2p": 12, "O 2p": 6, "H 1s": 1, "the rest": 9}, "shares_of_the_highest_filled_state_percent": {"Mn 3d": 43, "C 2p": 20, "O 2p": 16, "P 3p": 3, "N 2p": 2, "the rest": 14}, "shares_of_the_lowest_empty_state_percent": {"P 3p": 39, "Mn 3d": 19, "N 2p": 14, "C 2p": 13, "O 2p": 6, "H 1s": 1, "the rest": 9}}, "structure": {"cell": {"a": 6.512, "b": 9.431, "c": 15.026, "alpha": 104.06, "beta": 97, "gamma": 97.55}, "sites": [["N", "2i", 0.1304, 0.4636, 0.249], ["H", "2i", 0.0934, 0.2878, 0.3077], ["H", "2i", 0.1008, 0.442, 0.6104], ["H", "2i", 0.0881, 0.8333, 0.8122], ["H", "2i", 0.1108, 0.4091, 0.1061], ["H", "2i", 0.0958, 0.8386, 0.9298], ["H", "2i", 0.1247, 0.6112, 0.5775], ["H", "2i", 0.2226, 0.7103, 0.8596], ["H", "2i", 0.2354, 0.6086, 0.6903], ["H", "2i", 0.2801, 0.4017, 0.4607], ["H", "2i", 0.3268, 0.216, 0.2119], ["H", "2i", 0.3036, 0.1983, 0.0912], ["H", "2i", 0.2982, 0.5816, 0.444], ["H", "2i", 0.4379, 0.4515, 0.3818], ["H", "2i", 0.4529, 0.3594, 0.1704], ["Mn", "2i", 0.2505, 0.8515, 0.3454], ["Mn", "2i", 0.2967, 0.7364, 0.1497], ["C", "2i", 0.0101, 0.9147, 0.3051], ["C", "2i", 0.0498, 0.793, 0.1109], ["C", "2i", 0.1028, 0.4076, 0.3324], ["C", "2i", 0.0844, 0.7641, 0.8607], ["C", "2i", 0.1163, 0.3483, 0.1592], ["C", "2i", 0.1025, 0.5612, 0.6346], ["C", "2i", 0.1608, 0.857, 0.4534], ["C", "2i", 0.2918, 0.465, 0.4091], ["C", "2i", 0.275, 0.6071, 0.0404], ["C", "2i", 0.3118, 0.2766, 0.1587], ["C", "2i", 0.3919, 0.0342, 0.3539], ["C", "2i", 0.4473, 0.9013, 0.1332], ["C", "2i", 0.4652, 0.3263, 0.8101], ["C", "2i", 0.4965, 0.8023, 0.3902], ["P", "2i", 0.1668, 0.6375, 0.2491], ["O", "2i", 0.1036, 0.1749, 0.9181], ["O", "2i", 0.1008, 0.8577, 0.5225], ["O", "2i", 0.1374, 0.0393, 0.7161], ["O", "2i", 0.2603, 0.5209, 0.9697], ["O", "2i", 0.3188, 0.3702, 0.7843], ["O", "2i", 0.3481, 0.2249, 0.5788], ["O", "2i", 0.4593, -0.0044, 0.8794], ["O", "2i", 0.4797, 0.1505, 0.3588]], "relaxed_in": "r²SCAN+rVV10", "starting_structure": "a measured one from the Crystallography Open Database"}, "ground_state": {"method": "r²SCAN+rVV10", "program": "our DFT code", "energy_above_hull_meV_per_atom": 367, "magnetic_order": "none"}, "notes_on_the_results": {"notes": ["What a shell has below the lowest energy that is counted, as in the 2s bands of N, O and F, is left out, so its count can be short. That limit may run through a band here, so the marks and centres of N 2p may depend on it.", "The remaining notes are on the crystal's structure and ground state.", "Its volume ends 6% smaller than in the measured structure from which it began. The calculation leaves out thermal and zero-point expansion."]}, "run_times": {"this_property": ["Our DFT code, r²SCAN+rVV10 single point with density of states (80 atoms, 36 k-points, 216-point k-mesh for the density of states): 6.8 min on 16 vCPUs (Intel Xeon)."]}}